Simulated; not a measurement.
{"formula": "CaMgPtIn", "space_group": "Cmc2_1", "property": "optical response and colour of a metal", "method": {"name": "r²SCAN", "program": "dft", "known_error": "In our tests on 21 metals, its reflectance near 633 nm missed the measured one by 4 percentage points in the median, but by 19 to 28 in copper, TiN and AuAl₂, and in an earlier test by 38 in VN."}, "notes": ["The spectrum is that of independent particles, without local fields or spin–orbit coupling. The free electrons' damping isn't calculated, but taken as 0.1 eV. The transitions between bands are smeared by 0.1 eV, and their lifetimes, which would smooth peaks and dips, are left out.", "A reflectance is a flat surface's at normal incidence, and the colour is that of its mirror reflection in daylight. They and ε are means over polarisations. The film is free-standing and has that mean ε, and the sunlight is AM1.5G. The sphere is far smaller than the wavelength, and a value for a range is a mean over photon energy. The dip is the lowest clear local minimum from 390 to 750 nm, and its place is only rough.", "The lowest plasmon is taken as the first energy at which ε₁ rises through zero with an ε₂ under 2, or under 5 if that zero is sharp. The strongest peak of energy loss can lie far higher. Over 8 eV ε₁ often grazes zero, so the plasmon can be many eV wide, and another zero could have counted. Its energy hasn't been tested against measurement."], "values": {"unscreened_plasma_energy_of_free_electrons_eV": 4.13, "least_unscreened_plasma_energy_over_polarisations_eV": 2.56, "polarisation_of_plasmon_and_onset": "along a", "lowest_plasmon_eV": 11.19, "interband_onset_eV": null, "reflectance_percent": {"450 nm": 50, "550 nm": 48, "633 nm": 63, "650 nm": 64}, "permittivity_at_633_nm": {"ε1": -8.2, "ε2": 12}, "dip_in_reflectance": {"wavelength_nm": 500, "reflectance_percent": 46}, "interband_ε2": {"0.5 eV": 67, "0.75 eV": 47, "1 eV": 34, "1.25 eV": 27, "1.5 eV": 19, "2 eV": 11, "3 eV": 11, "5 eV": 3.6}, "plasmonic_quality_−ε1/ε2_at_633_nm": 0.7, "colour_CIELAB": {"L*": 76, "a*": 9, "b*": 2, "C*": 9}, "sunlight_absorbed_by_an_opaque_piece_percent": 38, "daylight_through_a_10_nm_film_percent": 38, "width_of_hyperbolic_range_eV": 0.0, "absorption_of_a_small_sphere_in_water_um2_per_um3": {"400 to 700 nm": 22, "700 to 1350 nm": 5.4}, "mean_interband_ε2_from_800_to_2500_nm": 37}, "structure": {"cell": {"a": 4.272, "b": 10.344, "c": 8.098}, "sites": [["Ca", "4a", 0, 0.0609, 0], ["Mg", "4a", 0, 0.3403, 0.1942], ["Pt", "4a", 0, 0.2251, 0.5023], ["In", "4a", 0, 0.3579, 0.8032]], "relaxed_in": "r²SCAN", "starting_structure": "a calculated one from the Open Quantum Materials Database"}, "ground_state": {"method": "r²SCAN", "program": "dft", "energy_above_hull_meV_per_atom": 0, "magnetic_order": "none"}, "notes_on_the_results": {"notes": ["The free electrons' plasma energy is 4.13 eV (4.8 along a, 2.6 along b and 4.7 along c). The plasmon is given for light polarised along a, where the crystal conducts best. With the transitions between bands, the lowest plasmon lies at 11.19 eV, where that polarisation's ε₁ rises through zero and ε₂, with the free electrons' part, is 0.90.", "Up to 8 eV, the mean ε₂ of the transitions between bands has a local peak of 12 at 2.7 eV. For light polarised along a, the ε₂ of the transitions between bands is already over 1 at 0.3 eV, the lowest energy that is looked at, so no onset is given. A clear window, in which it stays under 1 just above the plasmon, is looked for only where the plasmon lies under 5 eV.", "At 633 nm, by axis, ε is −12 + 14i along a, −5.2 + 13i along b and −7.8 + 8.0i along c. Depending on the polarisation, it reflects 68% along a, 56% along b and 65% along c, a contrast of 12 points.", "Between 0.5 and 5 eV, a small sphere of it in water absorbs with its most prominent peak at 4.67 eV, where its cross-section for each volume is 121 μm² per μm³ and ε is −1.8 + 2.9i for the polarisation that absorbs most. The sphere's plasmon needs ε₁ near −3.5 and a small ε₂.", "From 2.27 eV to 2.65 eV, ε₁ is negative for one polarisation and positive for another, and that is the widest of several such stretches. But to count as hyperbolic it has to be larger in size than ε₂ in both, and no such range is 0.05 eV wide. Within that stretch it comes nearest at 2.56 eV, where ε is −3.1 + 11i along a, 1.0 + 13i along b and 0.35 + 11i along c."]}, "run_times": {"this_property": ["r²SCAN single point with independent-particle optics (8 atoms, 400 k-points, 71 empty bands): 33 min on 4 vCPUs (AMD EPYC)."]}}